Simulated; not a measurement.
{"formula": "La2Ni2Si", "space_group": "Immm", "property": "relaxed structure and formation energy", "method": {"name": "r²SCAN", "program": "dft", "known_error": "On alloys and other crystals with few anions or none in our tests, it missed measured formation enthalpies by 0.05 eV per atom and volumes by 1.5% on average. Its competing phases and elements may have used one too. Put on one zero, their energies agreed within 0.13 meV per atom in nine of ten, but about one magnetic run in fifty ended in another state."}, "notes": ["A learned potential took the relaxation's first steps, and DFT finished it. No distortion of lower symmetry was looked for, except any that an order of spins or orbitals brings, so the crystal may be unstable against one.", "The hull is built from a list of measured and predicted phases of these elements, in the same method. Most of those were relaxed by a learned potential and then loosely by DFT, which in a few left the potential's cell as it was.", "In our tests the cohesive energies of 22 transition metals missed by 0.4 eV per atom on average, and a compound carries its elements' errors in proportion.", "The states at the Fermi level are averaged over about 0.1 eV.", "The formation energy is relative to double hcp La, ferromagnetic fcc Ni and diamond Si.", "Our list of phases has no other structure of this formula, so none was compared."], "structure": {"cell": {"a": 4.122, "b": 5.342, "c": 9.081}, "sites": [["La", "4i", 0, 0, 0.312], ["Ni", "4g", 0, 0.2378, 0], ["Si", "2b", 0, 0.5, 0.5]], "relaxed_in": "r²SCAN", "before_relaxation": {"source": "a calculated one from the Alexandria database", "space_group": "Immm", "cell": {"a": 4.155, "b": 5.351, "c": 9.024}, "sites": [["La", "4i", 0, 0, 0.3069], ["Ni", "4g", 0, 0.2453, 0], ["Si", "2b", 0, 0.5, 0.5]]}}, "values": {"formation_energy_eV_per_atom": -0.534, "energy_above_hull_meV_per_atom": 48, "cohesive_energy_eV_per_atom": 4.9, "band_gap_eV": 0.0, "states_at_fermi_level_per_eV_per_atom": 0.61, "unenhanced_sommerfeld_coefficient_mJ_per_K2_per_mol_of_atoms": 1.43, "density_g_per_cm3": 7.03, "volume_Å3_per_atom": 20.0, "magnetic_order": "none", "dimensions_of_bonding": 3, "is_polar": false, "nearest_neighbours_Å": {"Ni–Si": 2.42, "La–Ni": 3.02}, "neighbours": {"La": "6 Ni (4 at 3.02 and 2 at 3.10 Å), 4 Si (2 at 3.17 and 2 at 3.50 Å) and 5 La (1 at 3.42 and 4 at 3.56 Å)", "Ni": "2 Si at 2.42 Å, 2 Ni at 2.54 and 2.80 Å and 6 La (4 at 3.02 and 2 at 3.10 Å)", "Si": "4 Ni at 2.42 Å and 8 La (4 at 3.17 and 4 at 3.50 Å) [icosahedron]"}, "lowest_mixture_of_other_formulas": [{"formula": "La3Ni3Si2", "space_group": "Pnma", "share_of_atoms": 0.8, "formation_energy_eV_per_atom": -0.661, "structure_is_from": "Alexandria"}, {"formula": "LaNi", "space_group": "Cmcm", "share_of_atoms": 0.2, "formation_energy_eV_per_atom": -0.264, "structure_is_from": "the Materials Project"}], "energy_above_that_mixture_meV_per_atom": 48}, "notes_on_the_results": {"notes": ["The relaxed crystal is itself among the listed phases, one from Alexandria.", "No lower state came from starting with parallel or opposed spins."]}, "run_times": {"relaxation_and_ground_state": ["The learned potential PET-OMat, first guess at the structure, which DFT may not use (5 atoms): 8 s on 4 vCPUs (Intel Xeon).", "r²SCAN single point, 10 runs: from 7 s (5 atoms, 320 k-points, light settings) to 24 s (10 atoms, 160 k-points, spin-polarised, light settings) on 4 vCPUs (AMD EPYC), summing to 2.5 min.", "r²SCAN single point, 2 runs (10 atoms, 240 k-points, spin-polarised, light settings): 11 s each on 16 vCPUs (AMD EPYC).", "r²SCAN relaxation (5 atoms, 432 k-points, 5 steps): 16 s on 4 vCPUs (AMD EPYC).", "r²SCAN single point with band energies (5 atoms, 480 k-points, bands at 331 k-points): 26 s on 4 vCPUs (AMD EPYC).", "Together these used 19 vCPU-minutes."]}}